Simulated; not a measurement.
{"title": "A matched pair for the selective deposition of HfO₂: HfI₄, with no inhibitor, on Cu(111) and on Al₂O₃", "precursor": "HfI₄ [hafnium tetraiodide]", "series": ["Selective deposition: each precursor, with no inhibitor, on two surfaces. The first is bare Cu(111), and the second is amorphous Al₂O₃ with 7.2 OH per nm²", "Selective deposition: HfI₄ [hafnium tetraiodide], with no inhibitor, on two surfaces. The first is bare Cu(111), and the second is each member in turn"], "method": "Plane-wave PAW DFT, on periodic slabs. Learned potentials quenched any glass and proposed the poses and paths, and r²SCAN+rVV10 refined the lowest, so it gives the structures, bond lengths and charges. The other functionals' energies are single points on those structures, with hybrids only where the slab has a gap. A lower pose or path may exist, and only a few sorts of first reaction were searched.", "known_errors": "Such calculations failed our test of whether they predict a measured selectivity. A kinetic rule, which we fixed beforehand, turned their energies into a call of growth on one surface, on the other, or with no selectivity. It was right for 22 of 50 published cases (44%), where always saying “no selectivity” is right for 25. Of the 25 selective cases it got 6 and had 3 backwards, and it called 9 of the other 25 selective. Where all the functionals agreed it was right for 19 of 38. On 24 further cases it got 11, as does that same guess. This tests the slabs, the energies and that rule together, and says nothing of any one energy's accuracy. The simpler comparisons of rates that are given here weren't tested themselves, and neither they nor the methods' agreement should be read as a forecast of whether or where a film grows. Each surface is one small, ideal patch, which is taken to stay as it is. A rate is that of the most reactive site that was found, however scarce, so a face with few such sites can seem as reactive as one with many. Steps, grain boundaries, dirt, later reactions, the precursor's decomposition in the gas and the growth of nuclei are left out, so a ratio of first steps' rates isn't a film's selectivity. This method's transition states missed our check against measurements: r²SCAN+rVV10 put 18 of 19, mostly of small molecules on silicon and metals, lower against the gas than experiments do, and was off by 0.38 eV on average (76% of their mean size, or 3.7 decades in a rate at 250 °C), and rev-vdW-DF2 by 0.30 eV (59%). A second check judged r²SCAN+rVV10's mean errors by pass marks that we fixed beforehand. Its measurements are mostly of small molecules, and its desorptions mostly of weakly bound ones, near 200 K. The 55 free-energy barriers to desorption from metals were 22% off, mostly too high, which passes, but is no better than guessing one value for all (rev-vdW-DF2 was 30% off, mostly too low, and misses). Without Au and Ag r²SCAN+rVV10's error is 32%, which would miss. The 31 on bare oxides and graphite were 18% off, which passes (rev-vdW-DF2 was 29% off, and misses). The 20 prefactors of desorption were 1.5 decades off, mostly too high, which only just passes, but is no better than guessing one value for all. The 16 free-energy barriers to a first reaction on metals were 26% off, mostly too low, which misses (rev-vdW-DF2 was 26% off, mostly too low, and misses). The 14 free-energy barriers to a layer's decomposition on metals were 51% off, mostly too high, which misses, and is no better than guessing one value for all (rev-vdW-DF2 was 50% off, and misses). The worst was four times too high, in a perfect layer that left its fragments no free site, and 3 more layers gave no value. The 10 chances that a precursor reacts at a collision were 4.2 decades off, too high in 8, which misses, and is no better than guessing one value for all (rev-vdW-DF2 was 4.0 decades off, too high in 8, and misses). About half of those references are our estimates from the dose that saturates a face, whereas the calculation is for its best site. The 12 chances that H₂ or CH₄ reacts at a collision with a metal were 1.6 decades off, too high in 12, which passes (rev-vdW-DF2 was 1.0 decades off, too high in 10, and passes). The 43 full layers' densities were 27% off, which misses. On metals the outcome was right for 42 of 43 molecules that react on heating, and 18 of 27 that leave whole, which misses. Another 5 of its slowest cases hadn't ended. No rate was checked for a precursor of Mo, Ru or Hf, on a native oxide, or for any precursor on a layer. The Al₂O₃ slab isn't in its lowest form. The values here count from the slab as it was prepared, unless they say otherwise.", "definitions": "Energies are electronic ones, in eV, with no zero-point term. A binding energy, a top and a reaction energy count from the surface and the molecule apart, and are negative where they lie lower. A reaction's top is its highest saddle, or what stands in for one, and its products may lie higher still. Its barrier is that top above the whole molecule's bound state, as it's given. No barrier was searched between that state and the gas or a path's start, so the desorption barrier is taken as the binding's size. A reaction's values are those of the site where its path was followed, and its product may lie lower at another. A table of the fastest reaction's rates takes each method's own fastest at each temperature. A star marks what is bound to the surface, and ·H a molecule or ligand that has taken up a hydrogen.", "rates": {"about": "Rates are by transition-state theory, from each named method's energies on r²SCAN+rVV10's structures, with a value for each temperature. The spread is the range of the methods' logarithms. rev-vdW-DF2 and optB88-vdW are close kin, so their agreement shows little. Gases are ideal, with their translation, rigid rotation, symmetry number and spin. Calculated vibrations are r²SCAN+rVV10's harmonic ones, of the whole molecule and of the surface's light atoms that it engages. A small imaginary one counts as real, and any under 50 cm⁻¹ is raised to that. Every site is taken to cover 0.2 nm², to match the calculated one, to ignore its neighbours and to trap each molecule that strikes it while it's empty. Desorption follows from that by detailed balance. “At once” marks a constant over kT/h, about 10¹³ s⁻¹, where this theory fails and no spread is given. A reaction's rate is how fast an unreacted site is converted for good, if that were its only reaction. A product can fall back until its by-product leaves, or until a further step uses it up, which is assumed to take a second. Only the time that a site spends unreacted is counted, so a rate can exceed that step's. The rate includes the wait for a molecule, so it can't exceed the collisions, and methods that all reach that limit may still differ on the barrier. Tunnelling, other conformers and a weakly bound molecule's free gliding are left out, so the spread isn't the whole error. These are single steps on an ideal face, and not rates of growth.", "celsius": [150, 250, 350], "pressures_Pa": {"precursor": 10}}, "surfaces": {"Cu(111)": {"is": "bare Cu(111)", "work_function_eV": {"r²SCAN+rVV10": 4.93}}, "Al₂O₃": {"is": "amorphous Al₂O₃ with 7.2 OH per nm²", "note": "This is one patch of 1.1 nm² of one glass, whose sites differ from each other and from other patches'.", "slab's_band_edges_from_the_vacuum_eV": {"r²SCAN+rVV10": {"highest_filled": -6.72, "lowest_empty": -2.14}, "HSE06-D3(BJ)": {"highest_filled": -7.6, "lowest_empty": -1.92}}}}, "precursor_on_the_clean_surfaces": {"Cu(111)": {"cell": "0.88 nm², 64 atoms before the gas, 4×4 k-points and 510 eV", "whole_molecule": {"held_by": "7 bonds between its Hf and the face's Cu and 8 bonds between its I and the face's Cu", "shortest_distances_Å": {"its Hf to the face's Cu": 2.39, "its I to the face's Cu": 2.74}, "its_most_stretched_bond": "Hf–I, by 10%", "bader_charge_of_the_bound_molecule_e": -0.05, "binding_energy_eV": {"r²SCAN+rVV10": -2.83, "rev-vdW-DF2": -2.14, "optB88-vdW": -2.1, "spread": "0.73 eV (26%)"}, "vibrations": "calculated", "desorption": {"log10_prefactor_per_second_at_250_C": 17.4, "log10_rate_constant_per_second": {"r²SCAN+rVV10": [-15.0, -8.8, -4.6], "rev-vdW-DF2": [-6.8, -2.1, 1.0], "optB88-vdW": [-6.3, -1.8, 1.3], "spread": [8.7, 7.0, 5.9]}}}, "fastest_reaction_by_r²SCAN+rVV10_at_250_C": {"equation": "HfI₄ → HfI₃* + I*", "doubts": ["Some of these results are doubtful; see the notes after them."], "sort": "scission of its Hf–I bond", "lengths_at_its_top_Å": {"Hf–I, parting": 3.89}, "bader_charge_of_the_gas's_atoms_at_its_end_e": 0.03, "barrier_eV": {"r²SCAN+rVV10": 0.2, "rev-vdW-DF2": 0.16, "optB88-vdW": 0.14, "spread": "0.06 eV (30%)"}, "top_eV": {"r²SCAN+rVV10": -2.63, "rev-vdW-DF2": -1.97, "optB88-vdW": -1.96, "spread": "0.67 eV (25%)"}, "reaction_energy_eV": {"r²SCAN+rVV10": -2.74, "rev-vdW-DF2": -2.12, "optB88-vdW": -2.14, "spread": "0.62 eV (23%)"}, "vibrations": "calculated", "log10_prefactor_per_second_at_250_C": 12.3, "notes_on_the_results": {"doubts": ["By r²SCAN+rVV10 at 250 °C its product mostly falls back, so its rate rests on the assumed further step, and would be higher if that is quicker, as when its parts move apart on the metal or one of them desorbs."]}}, "log10_rate_of_the_fastest_reaction_per_site_per_second": {"r²SCAN+rVV10": [-0.8, -0.6, -0.4], "rev-vdW-DF2": [0.0, 0.1, 0.1], "optB88-vdW": [0.8, 0.7, 0.6], "spread": [1.6, 1.3, 1.0]}}, "Al₂O₃": {"cell": "1.11 nm², 111 atoms before the gas, 1×1 k-points and 540 eV", "doubts": ["Some of these results are doubtful; see the notes after them."], "whole_molecule": {"held_by": "3 bonds between its Hf and the face's O, 1 bond between its I and the face's Al and 2 hydrogen bonds between its I and the face's H", "shortest_distances_Å": {"its Hf to the face's O": 2.14, "its I to the face's Al": 2.82, "its I to the face's H": 2.31}, "its_most_stretched_bond": "Hf–I, by 10%", "bader_charge_of_the_bound_molecule_e": -0.02, "binding_energy_eV": {"r²SCAN+rVV10": -2.39, "rev-vdW-DF2": -1.97, "optB88-vdW": -2.19, "HSE06-D3(BJ)": -2.93, "ωB97M-V": -2.78, "spread": "0.96 eV (40%)"}, "vibrations": "calculated", "desorption": {"log10_prefactor_per_second_at_250_C": 18.8, "log10_rate_constant_per_second": {"r²SCAN+rVV10": [-8.2, -3.0, 0.5], "rev-vdW-DF2": [-3.1, 1.1, 3.9], "optB88-vdW": [-5.8, -1.1, 2.1], "HSE06-D3(BJ)": [-14.6, -8.2, -3.8], "ωB97M-V": [-12.9, -6.8, -2.7], "spread": [11.5, 9.3, 7.7]}}}, "fastest_reaction_by_r²SCAN+rVV10_at_250_C": {"equation": "O–H* + HfI₄ → O–HfI₃* + HI", "sort": "exchange of its I with the face's O–H", "lengths_at_its_top_Å": {"O–H, parting": 1.54, "H–I, forming": 1.73, "Hf–O, forming": 1.92}, "barrier_eV": {"r²SCAN+rVV10": 0.89, "rev-vdW-DF2": 0.78, "optB88-vdW": 0.77, "HSE06-D3(BJ)": 1.12, "ωB97M-V": 1.15, "spread": "0.38 eV (43%)"}, "top_eV": {"r²SCAN+rVV10": -1.5, "rev-vdW-DF2": -1.18, "optB88-vdW": -1.42, "HSE06-D3(BJ)": -1.8, "ωB97M-V": -1.63, "spread": "0.62 eV (41%)"}, "reaction_energy_with_the_by_product_in_the_gas_eV": {"r²SCAN+rVV10": -1.05, "rev-vdW-DF2": -0.81, "optB88-vdW": -0.94, "HSE06-D3(BJ)": -1.23, "ωB97M-V": -1.24, "spread": "0.43 eV (41%)"}, "the_same_with_the_product_settled_to_a_lower_form_which_the_rates_do_not_use_eV": {"r²SCAN+rVV10": -1.25, "rev-vdW-DF2": -0.99, "optB88-vdW": -1.15, "HSE06-D3(BJ)": -1.59, "ωB97M-V": -1.58, "spread": "0.60 eV (48%)"}, "vibrations": "calculated", "log10_prefactor_per_second_at_250_C": 12.5, "notes_on_the_results": {"doubts": ["A path with a saddle 0.53 eV lower was passed over, for its poorer product or its other stages."]}}, "log10_rate_of_the_fastest_reaction_per_site_per_second": {"r²SCAN+rVV10": [1.7, 3.8, 3.9], "rev-vdW-DF2": [3.6, 3.9, 3.9], "optB88-vdW": [2.8, 3.9, 3.9], "HSE06-D3(BJ)": [-2.5, 1.0, 3.2], "ωB97M-V": [-0.8, 2.2, 3.7], "spread": [6.1, 2.9, 0.7]}, "other_reactions": [{"equation": "HfI₄ → HfI₃* + I*", "r²SCAN+rVV10": {"top_eV": -2.1, "reaction_energy_eV": -2.16}, "notes_on_the_results": {"doubts": ["At 250 °C its product mostly falls back."]}}], "notes_on_the_results": {"doubts": ["One of the face's protons moved to, or well towards, another atom under the bound molecule. The binding includes that, and no barrier to it was searched for."]}}}, "comparison": {"about": "These are calculated steps on ideal slabs, and no forecast of whether or where a film grows, even where the methods agree. A rule that we built on such steps called 22 of 50 published cases of selective deposition rightly (44%), where always saying “no selectivity” gets 25. What follows comes from the same states as the rates above. The precursor's uptake is how often an empty site gains it for at least a second. Where the bound molecule stays that long, every collision is assumed to count, less any that a calculated saddle before that state turns back. Otherwise it's the collisions times the chance of its likeliest reaction that leaves its central atom there. It has a range where a product can fall back or carry that atom off, or where the whole molecule, if it ignored its neighbours, would fill most sites but leaves within a second, as the further step that uses that state up takes a second or no time. Where r²SCAN+rVV10 has a by-product leave within that second, its calculated exit is the further step, and gives no range.", "log10_of_the_precursor's_uptake_on_Cu(111)_over_that_on_Al₂O₃": {"r²SCAN+rVV10": [0.0, 0.0, 0.0], "rev-vdW-DF2": [0.0, 0.0, -0.9], "optB88-vdW": [0.0, 0.0, -0.8], "spread": [0.0, 0.0, 0.9]}, "at_250_C": "By r²SCAN+rVV10, on Cu(111) the precursor binds by 2.8 eV and stays, and is assumed to be taken up at every collision, which is an upper limit, as any barrier on its way in is left out. On Al₂O₃ the precursor binds by 2.4 eV and stays, and is assumed to be taken up at every collision, which is an upper limit, as any barrier on its way in is left out. Its calculated uptake is within tenfold on the two by all 3 methods. It's over 1 s⁻¹ on both by all 3 methods."}, "run_times": {"about": "Measured hours of all the calculations that this pair draws on, most of which other records share. A card is a GPU.", "programs": ["dft", "dft", "PET-MAD-S 1.6.0", "simple-dftd3 1.7"], "r²SCAN+rVV10": {"core_hours": 201.45}, "rev-vdW-DF2": {"core_hours": 10.88}, "optB88-vdW": {"core_hours": 13.96}, "HSE06-D3(BJ)": {"core_hours": 21.05, "card_hours": 0.01}, "ωB97M-V": {"core_hours": 42.98, "card_hours": 0.01}, "searches, and other runs": {"core_hours": 100.81, "card_hours": 0.07}}}